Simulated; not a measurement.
{"material": "amorphous Al₆₄Si₃₆ oxynitride with 47% N", "family": "silicate glasses and oxynitrides", "design": {"base": "Al", "second": "Si", "second_percent": 36, "third": null, "third_percent": 0, "fourth": null, "fourth_percent": 0, "nitrogen": 47}, "nominal_atomic_percent": {"Al": 27.11, "N": 27.09, "O": 30.55, "Si": 15.25}, "method": "One cell of this glass, which learned potentials quenched from the melt and DFT then relaxed. One cell's values scatter about the glass's. Springs kept the hot anions from pairing. So fast a quench leaves more disorder than a real glass has, and the composition may really crystallise or unmix. VASP then calculated the cells in r²SCAN+rVV10 at one k-point, without spin. A cell counts as relaxed if no force is over 0.15 eV/Å. A learned potential proposes how the ions follow a strain or a field, and directions in which it slides are pinned. That can leave one cell's modulus a fifth too high. The moduli are Voigt's averages, an upper bound. Neighbours are counted within 1.32 times the cation's usual distance to its three nearest anions, and their means are over the cations. The mean bond length averages each kind of bond's median. The formation energy is from the elements' crystals and molecules, whose runs had their own cutoff and k-meshes, with no correction. The electrons' responses are plain r²SCAN's. The spectrum is of independent electrons on a finer mesh, with the empty bands raised by HSE06's shift. Tauc's line is fitted where α is 30,000 to 200,000 per cm, and no gap is given where it ends well below the cells' lowest transitions. The index is at 633 nm, from ε∞ in a finite field, with that spectrum's dispersion.", "check_against_measurements": {"summary": "Against measurements on dense films and bulk glasses of oxides and oxynitrides, this method's mean error, and its root-mean-square error in a change, were: density 1% low and 5% (45 cases); Young's modulus 18% low and 21% (29 cases); index 1% high and 3% (34 cases); dielectric constant κ 3% low and 37% (76 cases); Tauc gap 13% low and 23% (31 cases, and 1 with no value). Over amorphous materials of all sorts, they were 1% high and 2% for 50 bond lengths, and 1% high and 13% for 53 coordination numbers. No formation energy or thermal conductivity was compared.", "properties": {"density": {"bar": "met", "least_change_taken_as_resolved": "12%"}, "Young's modulus": {"bar": "missed, with an error in a change of 21% (23% among films), against a bar of 11% and 64% for predicting no change", "least_change_taken_as_resolved": "26%"}, "refractive index": {"bar": "missed, with an error in a change of 4.1% among films, against a bar of 3.5% and 19% for predicting no change", "least_change_taken_as_resolved": "7%"}, "dielectric constant κ": {"bar": "missed, with an error in a change of 37% (45% among films), against a bar of 15% and 90% for predicting no change", "least_change_taken_as_resolved": "45%"}, "Tauc gap": {"bar": "missed, with an error in a change of 23%, against a bar of 9% and 39% for predicting no change", "least_change_taken_as_resolved": "26%"}, "mean bond length": {"bar": "missed, with an error in a change of 2.7% among films, against a bar of 2% and 22% for predicting no change", "least_change_taken_as_resolved": "4%"}, "mean coordination number": {"bar": "missed, with an error in a change of 13% (15% among films), against a bar of 10% and 69% for predicting no change", "least_change_taken_as_resolved": "17%"}}}, "atoms_in_the_cell": {"Al": 27, "N": 27, "O": 30, "Si": 15}, "density_g_per_cm3": 3.107, "youngs_modulus_gpa": 201.505, "mean_coordination": 4.429, "mean_bond_length_angstrom": 1.826, "formation_energy_ev_per_atom": -2.162, "static_dielectric_constant": 9.183, "refractive_index": 1.862, "tauc_gap_ev": 4.84, "bulk_modulus_gpa": 140.866, "shear_modulus_gpa": 79.861, "electronic_dielectric_constant": 3.387, "hse06_gap_between_levels_at_gamma_ev": 4.204, "failures": [], "structure_from_the_learned_potential": {"cubic_cell_side_angstrom": 10.259, "positions_angstrom": {"Al": [[8.658, 4.461, 6.931], [10.051, 3.219, 4.844], [4.887, 3.646, 1.395], [7.546, 1.526, 1.146], [2.237, 7.072, 0.874], [7.618, 4.808, 1.681], [8.946, 8.923, 6.014], [4.115, 9.056, 10.149], [8.011, 5.115, 4.429], [10.157, 6.39, 2.429], [6.748, 0.846, 5.54], [1.421, 9.095, 6.173], [5.742, 5.883, 6.863], [5.092, 6.454, 10.112], [0.549, 6.321, 6.16], [5.21, 0.659, 2.405], [3.774, 9.999, 4.811], [1.881, 2.159, 6.769], [3.401, 1.436, 9.847], [4.201, 2.579, 4.336], [7.116, 8.076, 8.727], [6.359, 8.591, 5.853], [7.084, 2.825, 3.405], [0.686, 8.504, 3.631], [2.38, 4.036, 9.929], [10.166, 5.288, 9.553], [2.302, 4.943, 2.791]], "N": [[4.339, 6.654, 3.37], [5.213, 10.044, 6.196], [2.181, 2.496, 8.562], [0.045, 7.939, 5.321], [7.689, 9.514, 4.791], [5.992, 4.901, 0.532], [6.547, 4.655, 3.268], [1.995, 0.651, 5.619], [1.075, 10.096, 2.909], [2.686, 8.522, 4.921], [1.772, 1.188, 0.489], [2.257, 5.637, 5.051], [6.349, 6.384, 8.67], [3.462, 1.156, 3.522], [7.788, 1.295, 7.023], [1.66, 6.995, 2.839], [9.321, 8.239, 2.476], [0.756, 2.49, 3.433], [8.497, 3.009, 1.918], [0.525, 3.531, 0.234], [7.339, 3.782, 8.196], [7.199, 0.071, 2.156], [3.484, 7.246, 9.575], [5.891, 1.888, 4.386], [3.832, 5.456, 7.477], [0.02, 2.61, 6.537], [3.924, 3.985, 3.044]], "O": [[5.38, 1.625, 8.174], [7.392, 5.454, 6.068], [5.175, 7.861, 1.036], [3.094, 3.157, 5.814], [5.966, 2.312, 1.814], [9.789, 5.026, 5.322], [0.233, 6.823, 0.561], [1.678, 5.417, 9.001], [3.519, 10.192, 8.652], [6.832, 7.706, 3.062], [5.712, 9.18, 8.85], [4.916, 4.756, 5.345], [7.394, 1.517, 9.736], [8.309, 3.286, 4.636], [8.451, 5.23, 0.008], [7.682, 8.377, 7.11], [4.821, 9.319, 3.301], [1.684, 7.394, 7.324], [2.531, 8.861, 0.938], [4.489, 0.383, 0.708], [9.852, 1.397, 8.863], [2.725, 5.322, 1.056], [8.206, 8.119, 10.055], [3.817, 3.104, 0.158], [0.552, 4.714, 2.479], [10.043, 10.01, 6.887], [0.122, 9.496, 0.341], [9.741, 5.586, 7.8], [5.382, 7.246, 5.89], [8.634, 5.716, 2.855]], "Si": [[9.476, 1.281, 7.277], [7.818, 9.074, 3.075], [5.288, 7.896, 2.685], [0.874, 2.043, 9.596], [1.391, 10.041, 1.249], [1.762, 1.092, 3.829], [4.969, 0.051, 7.865], [10.249, 3.213, 1.965], [3.38, 4.781, 6.021], [2.736, 6.498, 8.255], [9.447, 8.28, 0.749], [5.028, 5.124, 3.718], [2.833, 7.056, 4.193], [7.046, 4.97, 9.376], [6.985, 2.095, 8.318]]}}, "structure_relaxed_by_dft": {"cubic_cell_side_angstrom": 10.238, "positions_angstrom": {"Al": [[8.647, 4.445, 6.91], [10.044, 3.224, 4.832], [4.878, 3.636, 1.391], [7.523, 1.52, 1.145], [2.235, 7.062, 0.867], [7.612, 4.798, 1.677], [8.92, 8.895, 6.01], [4.105, 9.043, 10.132], [8.005, 5.105, 4.419], [10.143, 6.381, 2.422], [6.73, 0.841, 5.524], [1.405, 9.083, 6.168], [5.735, 5.856, 6.84], [5.071, 6.437, 10.098], [0.536, 6.313, 6.162], [5.2, 0.658, 2.409], [3.755, 9.978, 4.804], [1.874, 2.148, 6.751], [3.397, 1.436, 9.826], [4.19, 2.565, 4.325], [7.088, 8.062, 8.717], [6.335, 8.567, 5.841], [7.076, 2.816, 3.394], [0.71, 8.483, 3.637], [2.394, 4.035, 9.889], [10.147, 5.279, 9.533], [2.314, 4.944, 2.78]], "N": [[4.337, 6.636, 3.373], [5.19, 10.022, 6.181], [2.176, 2.501, 8.542], [0.038, 7.922, 5.308], [7.669, 9.494, 4.784], [5.985, 4.895, 0.539], [6.543, 4.642, 3.266], [1.985, 0.642, 5.605], [1.042, 10.081, 2.898], [2.655, 8.512, 4.891], [1.762, 1.195, 0.494], [2.26, 5.619, 5.044], [6.323, 6.371, 8.648], [3.451, 1.139, 3.507], [7.761, 1.288, 7.011], [1.671, 6.974, 2.827], [9.308, 8.217, 2.471], [0.761, 2.489, 3.421], [8.486, 2.996, 1.906], [0.526, 3.54, 0.231], [7.323, 3.779, 8.172], [7.182, 0.059, 2.143], [3.48, 7.25, 9.546], [5.879, 1.873, 4.362], [3.832, 5.431, 7.477], [0.013, 2.608, 6.529], [3.918, 3.97, 3.038]], "O": [[5.35, 1.639, 8.145], [7.381, 5.445, 6.055], [5.157, 7.845, 1.04], [3.089, 3.14, 5.797], [5.961, 2.308, 1.814], [9.772, 5.016, 5.315], [0.238, 6.811, 0.554], [1.675, 5.413, 8.974], [3.499, 10.175, 8.639], [6.831, 7.676, 3.063], [5.694, 9.173, 8.837], [4.913, 4.736, 5.343], [7.353, 1.516, 9.715], [8.303, 3.273, 4.62], [8.441, 5.217, 0.003], [7.655, 8.354, 7.1], [4.83, 9.299, 3.316], [1.684, 7.392, 7.306], [2.526, 8.847, 0.944], [4.473, 0.385, 0.714], [9.828, 1.399, 8.853], [2.74, 5.314, 1.041], [8.177, 8.088, 10.041], [3.824, 3.097, 0.145], [0.565, 4.708, 2.475], [10.019, 9.989, 6.878], [0.118, 9.468, 0.327], [9.729, 5.58, 7.778], [5.352, 7.228, 5.88], [8.63, 5.7, 2.849]], "Si": [[9.448, 1.281, 7.265], [7.809, 9.051, 3.07], [5.285, 7.877, 2.687], [0.873, 2.052, 9.579], [1.38, 10.023, 1.243], [1.751, 1.087, 3.816], [4.949, 0.057, 7.846], [10.231, 3.212, 1.953], [3.376, 4.761, 6.02], [2.735, 6.491, 8.236], [9.422, 8.259, 0.75], [5.027, 5.104, 3.716], [2.836, 7.037, 4.193], [7.029, 4.964, 9.356], [6.96, 2.1, 8.296]]}}, "run_times": ["melt and quench on the learned potential PET-MAD-S 1.6 (with VASP's single points, to correct its pressure), 6 runs (97 to 99 atoms): 4,805 to 7,198 s each on 4 vCPUs (AMD EPYC).", "r²SCAN+rVV10 relaxation in VASP, 6 runs (97 to 99 atoms): 236 to 407 s each on 16 vCPUs (AMD EPYC, Intel Xeon).", "r²SCAN response to a field in VASP, 4 runs (97 to 99 atoms): 511 to 791 s each on 16 vCPUs (AMD EPYC, Intel Xeon).", "r²SCAN+rVV10 force constants in VASP, 4 runs (97 to 99 atoms): 330 to 477 s each on 16 vCPUs (AMD EPYC, Intel Xeon).", "r²SCAN+rVV10 elastic constants in VASP, 6 runs (97 to 99 atoms): 501 to 1,346 s each on 16 vCPUs (AMD EPYC, Intel Xeon).", "HSE06 levels in VASP, 4 runs (97 to 99 atoms): 76 to 128 s each on 16 vCPUs (AMD EPYC).", "r²SCAN optical spectrum in VASP, 4 runs (97 to 99 atoms): 326 to 421 s each on 16 vCPUs (AMD EPYC)."]}